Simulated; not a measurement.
{"formula": "Cs2BaCeO4", "space_group": "P2/m", "property": "relaxed structure and formation energy", "method": {"name": "r²SCAN", "program": "dft", "known_error": "On oxides and halides in our tests, it missed measured formation enthalpies by 0.07 eV per atom and volumes by 1% on average. Its competing phases and elements may have used any of our builds. Put on one zero, their energies agreed within 0.13 meV per atom in nine of ten, but about one magnetic run in fifty ended in another state."}, "notes": ["A learned potential took the relaxation's first steps, and DFT finished it. No distortion of lower symmetry was looked for, except any that an order of spins or orbitals brings, so the crystal may be unstable against one.", "The hull is built from a list of measured and predicted phases of these elements, in the same method. Most of those were relaxed by a learned potential and then loosely by DFT, which in a few left the potential's cell as it was.", "A label such as Cs1 counts that element's sites, in the structure's order.", "The formation energy is relative to bcc Cs, bcc Ba, fcc Ce and O₂ molecules.", "The gap in r²SCAN is typically 20 to 30% too narrow, by our tests."], "structure": {"cell": {"a": 6.682, "b": 3.763, "c": 7.237, "beta": 108.98}, "sites": [["Cs", "1a", 0, 0, 0], ["Cs", "1e", 0.5, 0.5, 0], ["Ba", "1f", 0, 0.5, 0.5], ["Ce", "1g", 0.5, 0, 0.5], ["O", "2m", 0.282, 0, 0.6684], ["O", "2n", 0.3024, 0.5, 0.3256]], "relaxed_in": "r²SCAN", "before_relaxation": {"source": "a calculated one from the Alexandria database", "space_group": "P2/m", "cell": {"a": 6.737, "b": 3.805, "c": 7.311, "beta": 109.01}, "sites": [["Cs", "1a", 0, 0, 0], ["Cs", "1e", 0.5, 0.5, 0], ["Ba", "1f", 0, 0.5, 0.5], ["Ce", "1g", 0.5, 0, 0.5], ["O", "2m", 0.2834, 0, 0.6686], ["O", "2n", 0.3032, 0.5, 0.3257]]}}, "values": {"formation_energy_eV_per_atom": -2.584, "energy_above_hull_meV_per_atom": 21, "cohesive_energy_eV_per_atom": 4.93, "band_gap_eV": 2.3, "gap_is_direct": false, "least_direct_gap_eV": 2.34, "density_g_per_cm3": 5.86, "volume_Å3_per_atom": 21.51, "magnetic_order": "none", "dimensions_of_bonding": 3, "is_polar": false, "nearest_neighbours_Å": {"Ce–O": 2.18, "Ba–O": 2.66, "Cs–O": 3.02}, "neighbours": {"Cs1": "6 O (4 at 3.17 and 2 at 3.50 Å) [CsO₆ octahedron, uneven bonds, angles 73 to 107°]", "Cs2": "6 O (4 at 3.02 and 2 at 3.05 Å)", "Ba": "6 O (4 at 2.66 and 2 at 2.71 Å)", "Ce": "6 O (2 at 2.18 and 4 at 2.41 Å) [CeO₆ octahedron, uneven bonds, angles 77 to 103°]", "O1": "1 Ce at 2.18 Å, 2 Ba at 2.66 Å and 3 Cs (2 at 3.02 and 1 at 3.50 Å)", "O2": "2 Ce at 2.41 Å (103° apart), 1 Ba at 2.71 Å and 3 Cs (1 at 3.05 and 2 at 3.17 Å)"}, "shortest_distances_of_other_pairs_Å": {"Cs–Cs": 3.76, "Ba–Ba": 3.76, "Ce–Ce": 3.76, "Ba–Ce": 3.83}, "lowest_mixture_of_other_formulas": [{"formula": "Cs4CeO4", "space_group": "P-1", "share_of_atoms": 0.562, "formation_energy_eV_per_atom": -2.078, "structure_is_by_analogy": true}, {"formula": "Ba2CeO4", "space_group": "Pbam", "share_of_atoms": 0.438, "formation_energy_eV_per_atom": -3.248, "structure_is_by_analogy": true}], "energy_above_that_mixture_meV_per_atom": 6}, "notes_on_the_results": {"notes": ["Through its 6 O, Ba shares edges with 2 Ba and 4 Ce. Through its 6 O, Ce shares edges with 4 Ba and 2 Ce. That count leaves out Cs.", "The crystal lies 21 meV per atom above another structure of this formula, one from our own calculations in space group C2/m. That structure has a formation energy of −2.606 eV per atom and 21.5 Å³ per atom, and is listed with 8 atoms in its primitive cell. On its own mesh of k-points, that structure's gap is 2.4 eV in r²SCAN.", "No moments survive from a start with parallel spins.", "The band gap is indirect, from Γ to the zone-boundary point k = (0.5, 0, −0.5). The least direct gap lies at Γ. Here k is in the reciprocal axes of the conventional cell."]}, "run_times": {"relaxation_and_ground_state": ["The learned potential PET-MAD, first guess at the structure, which DFT may not use (8 atoms): 14 s on 4 vCPUs (Intel Xeon).", "r²SCAN single point, 2 runs (8 atoms): 14 s (54 k-points, spin-polarised) and 16 s (240 k-points) on 4 vCPUs (Intel Xeon).", "r²SCAN relaxation (8 atoms, 54 k-points, 5 steps): 14 s on 4 vCPUs (Intel Xeon).", "r²SCAN single point with band energies, 2 runs (8 atoms, 54 k-points): 8 s (bands at 22 k-points) and 12 s (bands at 128 k-points) on 4 vCPUs (Intel Xeon).", "Together these used 5.2 vCPU-minutes."]}}